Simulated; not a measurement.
{"formula": "KLiSnAs2", "space_group": "C2/m", "property": "relaxed structure and formation energy", "method": {"name": "r²SCAN+rVV10", "program": "dft"}, "notes": ["A learned potential took the relaxation's first steps, and DFT finished it. No distortion of lower symmetry was looked for, except any that an order of spins or orbitals brings, so the crystal may be unstable against one.", "The values with spin–orbit coupling rest on a further run, with no atom moved. All the others leave it out.", "The hull is built from a list of measured and predicted phases of these elements, in the same method. Most of those were relaxed by a learned potential and then loosely by DFT, which in a few left the potential's cell as it was.", "A label such as As1 counts that element's sites, in the structure's order.", "Our list of phases has no other structure of this formula, so none was compared."], "caution": "Some of these results are doubtful; see the notes after them.", "values": {"formation_energy_eV_per_atom": -0.528, "energy_above_hull_meV_per_atom": 14, "cohesive_energy_eV_per_atom": 2.95, "band_gap_eV": 0.21, "gap_is_direct": false, "least_direct_gap_eV": 0.31, "density_g_per_cm3": 3.79, "volume_Å3_per_atom": 27.6, "magnetic_order": "none", "formation_energy_with_spin_orbit_eV_per_atom": -0.527, "band_gap_with_spin_orbit_eV": 0.21, "least_direct_gap_with_spin_orbit_eV": 0.28, "dimensions_of_bonding": 3, "is_polar": false, "nearest_neighbours_Å": {"Li–As": 2.53, "Sn–As": 2.6, "K–As": 3.32}, "neighbours": {"K": "6 As at 3.32 to 3.80 Å and 3 Li (1 at 3.77 and 2 at 3.80 Å) [distorted KAs₆ trigonal prism; 1 more As at 4.52 Å]", "Li": "4 As (2 at 2.53, 1 at 2.56 and 1 at 2.73 Å) and 2 Sn at 3.01 Å [LiAs₄ tetrahedron, angles 103 to 114°]", "Sn": "4 As (1 at 2.60, 2 at 2.66 and 1 at 2.67 Å) and 2 Li at 3.01 Å [SnAs₄ tetrahedron, angles 96 to 117°]", "As1": "2 Sn at 2.66 Å, 1 Li at 2.73 Å and 4 K (1 at 3.32, 2 at 3.69 and 1 at 3.80 Å)", "As2": "3 Li (2 at 2.53 and 1 at 2.56 Å), 2 Sn at 2.60 and 2.67 Å and 2 K at 3.35 Å"}, "shortest_distances_of_other_pairs_Å": {"Li–Li": 3.17, "Sn–Sn": 3.51}, "lowest_mixture_of_other_formulas": [{"formula": "KSn3As3", "space_group": "Pnma", "share_of_atoms": 0.35, "formation_energy_eV_per_atom": -0.321, "structure_is_from": "the Materials Project"}, {"formula": "K3Li2SnAs3", "space_group": "Cmce", "share_of_atoms": 0.35, "formation_energy_eV_per_atom": -0.689, "structure_is_by_analogy": true}, {"formula": "Li11SnAs5", "space_group": "Cm", "share_of_atoms": 0.189, "formation_energy_eV_per_atom": -0.733, "structure_is_by_analogy": true}, {"formula": "K3As7", "space_group": "Pbca", "share_of_atoms": 0.111, "formation_energy_eV_per_atom": -0.446, "structure_is_from": "the Materials Project"}], "energy_above_that_mixture_meV_per_atom": 14}, "structure": {"cell": {"a": 13.636, "b": 4.244, "c": 9.688, "beta": 100.1}, "sites": [["K", "4i", 0.1446, 0, 0.1692], ["Li", "4i", 0.1843, 0, 0.5647], ["Sn", "4i", 0.4384, 0, 0.3248], ["As", "4i", 0.1334, 0, 0.8246], ["As", "4i", 0.3728, 0, 0.5685]], "relaxed_in": "r²SCAN+rVV10", "before_relaxation": {"source": "a calculated one from the Alexandria database", "space_group": "C2/m", "cell": {"a": 13.841, "b": 4.325, "c": 9.82, "beta": 100.19}, "sites": [["K", "4i", 0.1441, 0, 0.17], ["Li", "4i", 0.1832, 0, 0.5657], ["Sn", "4i", 0.4387, 0, 0.3252], ["As", "4i", 0.1333, 0, 0.8235], ["As", "4i", 0.3719, 0, 0.5677]]}}, "notes_on_the_results": {"notes": ["With a gap as narrow as this crystal's, r²SCAN+rVV10 can put the wrong valley lowest, as it does in Ge.", "Through its 4 As, Li shares edges with 2 Li and 2 Sn, and corners with 2 Li (Li–As–Li 114°) and 4 Sn. Through its 4 As, Sn shares edges with 2 Li and 1 Sn, and corners with 4 Li and 2 Sn (Sn–As–Sn 106°). That count leaves out K.", "The formation energy is relative to bcc K, bcc Li, grey Sn and grey As.", "The relaxed crystal is itself among the listed phases, one from Alexandria.", "No moments survive from a start with parallel spins.", "The band gap is indirect, from the zone-boundary point k = (1, 0, −0.5) to Γ. The least direct gap lies at Γ. Here k is in the reciprocal axes of the conventional cell.", "Spin–orbit coupling changes the gap by at most a third, and on average narrows the direct gaps by under a third of the least one, so the bands are taken not to be inverted by it.", "In r²SCAN+rVV10, a gap as narrow as this crystal's is often half the real one, or less."], "on_the_method": {"known_error": "On compounds with a large volume per atom in our tests, it missed measured formation enthalpies by 0.06 eV per atom and volumes by 1.7% on average. Its competing phases and elements may have used any of our builds. Put on one zero, their energies agreed within 0.13 meV per atom in nine of ten, but about one magnetic run in fifty ended in another state."}}, "run_times": {"relaxation_and_ground_state": ["The learned potential PET-MAD, first guess at the structure, which DFT may not use (10 atoms): 13 s on 4 vCPUs (AMD EPYC).", "r²SCAN+rVV10 single point, 4 runs (10 atoms): from 9 s (48 k-points) to 20 s (36 k-points, spin-polarised) on 4 vCPUs (Intel Xeon), summing to 55 s.", "r²SCAN+rVV10 single point (10 atoms, 144 k-points): 7 s on 16 vCPUs (Intel Xeon).", "r²SCAN+rVV10 relaxation (10 atoms, 81 k-points, 7 steps): 16 s on 16 vCPUs (Intel Xeon).", "r²SCAN+rVV10 single point with band energies, 2 runs (10 atoms, 96 k-points): 11 s (bands at 27 k-points) and 16 s (bands at 139 k-points) on 16 vCPUs (Intel Xeon).", "r²SCAN+rVV10+SOC single point with band energies, 2 runs (10 atoms, 48 k-points): 12 s (bands at 10 k-points) and 15 s (with a search for the band edges over many further k-points) on 16 vCPUs (Intel Xeon).", "Together these used 25 vCPU-minutes."]}}